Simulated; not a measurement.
{"formula": "Sc3GaO6", "space_group": "Cmc2_1", "property": "lattice thermal conductivity", "of": {"temperature_K": 600}, "method": {"name": "the phonons' Boltzmann equation with three-phonon, four-phonon and isotope scattering, and wave-like tunnelling between branches, on forces from r²SCAN", "program": "The DFT code, phono3py 4.13 and FourPhonon 1.3, with our own scripts for the force constants", "known_error": "In our test of r²SCAN near 300 K on 7 crystals with such strongly damped phonons, it was typically a factor of 1.4 from the measured value, and mostly too low."}, "notes": ["The crystal is taken as perfectly ordered, and any mixing of its elements on one kind of site, as in a solid solution, would usually lower the conductivity, and greatly if their masses differ widely.", "The conductivity is a mean over directions, for the perfect lattice as it is at 0 K, whether or not that survives to this temperature.", "The force constants were fitted to the forces in 70 randomly displaced supercells, with Born charges found by perturbation theory with r²SCAN.", "The strongest bonds set the cubic forces' share, which says little of a loosely held atom.", "The carriers' medians are weighted by the heat that each mode carries, and that of the free path needn't be the product of the other two. These medians follow whichever modes still carry the heat, so more scattering can raise them.", "Branches are counted from the lowest at each wavevector.", "The phonons' mesh has 270 wavevectors, and a listed mode's share of the heat is that of all its equivalent wavevectors together. The modes nearest Γ also stand for the longer waves that the mesh misses, so their shares, and those of the lowest frequencies, depend on the mesh.", "Tunnelling between branches is in the conductivity, and is left out of the shares of the heat and of the medians.", "An element's sites are numbered in the order in which the structure lists them.", "Wavevectors q are in the reciprocal axes of the conventional cell. After ≡ comes the shortest equivalent one.", "The remaining notes are on the crystal's structure and ground state.", "The gap in r²SCAN is typically 20 to 30% too narrow, by our tests."], "caution": "Some of these results are doubtful; see the notes after them.", "values": {"conductivity_W_per_m_K": 2.7, "conductivity_by_axis_W_per_m_K": {"a": 2.8, "b": 2.1, "c": 3.1}, "isotopically_pure_conductivity_W_per_m_K": 2.7, "conductivity_in_100_nm_grains_W_per_m_K": 2.4, "conductivity_by_axis_within_one_100_nm_grain_W_per_m_K": {"a": 2.6, "b": 2.0, "c": 2.8}, "frequency_below_which_heat_is_carried_in_100_nm_grains_cm-1": {"50%": 89, "90%": 324}, "percent_of_heat_by_the_lowest_three_branches_in_100_nm_grains": 67, "lattice_thermal_diffusivity_mm2_per_s": 0.77, "isochoric_heat_capacity_MJ_per_m3_K": 3.47, "heat_carriers": {"median_free_path_nm": 8.2, "median_speed_km_per_s": 3.9, "median_lifetime_ps": 1.8, "percent_of_heat_capacity_that_carries_half_the_heat": 0.56}, "frequency_below_which_heat_is_carried_cm-1": {"50%": 84, "90%": 291}, "percent_of_heat_by_frequency_cm-1": {"0 to 50": 11, "50 to 100": 53, "100 to 150": 13, "150 to 200": 7, "200 to 250": 4, "250 to 300": 3, "300 to 350": 2, "350 to 400": 2, "400 to 450": 1, "over 450": 5}, "percent_of_heat_by_branch": {"1": 16, "2": 34, "3": 22, "4": 3, "5": 3, "6": 2, "7 to 60": 21}, "modes_that_carry_the_most_heat": [{"branch": 3, "at": "q = (0, 0, 1/9)", "equivalent_wavevectors": 2, "frequency_cm-1": 68, "speed_km_per_s": 9.2, "lifetime_ps": 6.7, "percent_of_heat": 6.6}, {"branch": 2, "at": "q = (1/5, 0, 1/9)", "equivalent_wavevectors": 4, "frequency_cm-1": 57, "speed_km_per_s": 5.1, "lifetime_ps": 7.9, "percent_of_heat": 4.8}, {"branch": 3, "at": "q = (1/5, 0, 1/9)", "equivalent_wavevectors": 4, "frequency_cm-1": 86, "speed_km_per_s": 7.4, "lifetime_ps": 2.7, "percent_of_heat": 3.4}, {"branch": 2, "at": "q = (1/5, 1/3, 1/9)", "equivalent_wavevectors": 8, "frequency_cm-1": 70, "speed_km_per_s": 4.3, "lifetime_ps": 3.6, "percent_of_heat": 3.3}, {"branch": 2, "at": "q = (0, 1/3, 1/9)", "equivalent_wavevectors": 4, "frequency_cm-1": 65, "speed_km_per_s": 5.0, "lifetime_ps": 4.3, "percent_of_heat": 3.2}, {"branch": 3, "at": "q = (1/5, 0, 0)", "equivalent_wavevectors": 2, "frequency_cm-1": 69, "speed_km_per_s": 8.1, "lifetime_ps": 3.5, "percent_of_heat": 3.2}, {"branch": 2, "at": "q = (1/5, 1/3, 0)", "equivalent_wavevectors": 4, "frequency_cm-1": 64, "speed_km_per_s": 5.0, "lifetime_ps": 3.4, "percent_of_heat": 2.5}, {"branch": 2, "at": "q = (0, 0, 1/9)", "equivalent_wavevectors": 2, "frequency_cm-1": 27, "speed_km_per_s": 3.6, "lifetime_ps": 16, "percent_of_heat": 2.4}], "heat_capacity_weighted_anharmonic_linewidth_percent_of_frequency": 5.2, "cubic_forces_at_classical_thermal_displacements_percent_of_harmonic": 21, "four_phonon_percent_of_heat_carrying_phonons_scattering": 13, "tunnelling_percent_of_conductivity": 37}, "structure": {"cell": {"a": 8.285, "b": 10.42, "c": 5.117}, "sites": [["Sc", "4a", 0, 0.0995, 0], ["Sc", "8b", 0.1929, 0.3967, 0.0573], ["Ga", "4a", 0, 0.3038, 0.5798], ["O", "4a", 0, 0.2844, 0.227], ["O", "4a", 0, 0.4625, 0.7453], ["O", "8b", 0.1617, 0.0236, 0.2779], ["O", "8b", 0.1639, 0.2288, 0.7737]], "relaxed_in": "r²SCAN", "starting_structure": "a calculated one from the Alexandria database"}, "ground_state": {"method": "r²SCAN", "program": "dft", "energy_above_hull_meV_per_atom": 61, "magnetic_order": "none"}, "notes_on_the_results": {"notes": ["The conductivity would be 10% higher without four-phonon scattering, and unchanged in the relaxation-time approximation.", "Our own correction for the longest sound waves, which phono3py's mesh samples poorly, gives 10% of the conductivity.", "The grains' walls are taken to scatter every phonon. The conductivity in grains includes 0.98 W/(m K) of tunnelling, which was calculated again with the walls' scattering added to the modes' widths. The values by axis within one grain include tunnelling.", "Tunnelling isn't calculated again for the mean values without four-phonon scattering and with one isotope of each element, but is held at 0.98 W/(m K).", "By the fitted force constants, the lowest optical mode at Γ is 108 cm⁻¹, with 56% of its kinetic energy on Ga, 27% on Sc (25% on Sc2) and 17% on O; and the lowest mode of the waves that double the cell, at the zone-boundary point q = (1, 0, 0) ≡ (0, 1, 0), is 48 cm⁻¹, moving the atoms mostly along a, with 36% of its kinetic energy on O (13% on O2 and 12% on O4), 33% on Ga and 31% on Sc (30% on Sc2). A mode can be low because its atoms are heavy, so these shares needn't show which atom is held most loosely.", "At 600 K its phonons are strongly damped. Heat then also shifts their frequencies, which is left out, and can change the value by a third or more.", "A separate calculation of its harmonic spectrum, by frozen waves, found no imaginary mode at its own wavevectors.", "The remaining notes are on the crystal's structure and ground state.", "Another structure of this formula, one from Alexandria in space group R-3, lies 50 meV per atom below the crystal."]}, "run_times": {"this_property": ["Drawing of randomly displaced supercells: 2 s on 4 vCPUs (AMD EPYC).", "r²SCAN single point, 68 runs: from 8 s (60 atoms, 2×2×2 k-mesh) to 25 s (100 atoms, 2×2×2 k-mesh) on 16 vCPUs, summing to 17 min.", "r²SCAN single point, 6 runs (60 atoms): from 10 s (4 k-points) to 15 s (6 k-points) on 4 vCPUs (AMD EPYC), summing to 73 s.", "r²SCAN DFPT permittivity and Born charges with their ground state (20 atoms, 48 k-points, further k-points of its own for the field's response): 12 s on 16 vCPUs (AMD EPYC).", "phono3py and FourPhonon, phonon Boltzmann transport with three-phonon scattering and randomly sampled four-phonon processes, after a fit of force constants to given forces (20 atoms, 270 three-phonon q-points): 6.5 min on 16 vCPUs (AMD EPYC).", "Together these used 6.5 vCPU-hours."]}}